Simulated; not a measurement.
{"formula": "Ni9IrPt2", "space_group": "P4/mmm", "property": "orbital make-up of the electronic states", "method": {"name": "r²SCAN, with Löwdin's projections of the states", "program": "our DFT code", "known_error": "In our tests on 61 crystals, our DFT code and VASP agreed within 0.05 eV on a centre and 1 point on a share nine times in ten, but another choice of orbitals often changes a share by 10 to 60% of itself, and typically moves a centre by 0.1 eV, or by 0.3 for an early metal's d and 0.7 for a metal's p."}, "notes": ["Our DFT code projects the states on free atoms' orbitals, made orthogonal by Löwdin's method, and our own script averages over energy, so counts and shares are approximate.", "A shell's centre is the mean energy of the middle 80% of its filled states, over all its element's atoms, and its marks are the means around their 10% and 90% points. Its count includes its share of the bonds, so a formally empty shell has one too.", "Energies are from the Fermi level, and states are counted down to −12 eV. A shell may have gaps between its marks, so its centre is a mean and needn't be a level. Weight in a distant band can pull a mark far out, and the centre too.", "Densities of states are of both spins, and are converged to about 5%, except beside narrow peaks and in dips. Those at the Fermi level are averaged over about 0.1 eV, so beside a steep edge they take in its tail.", "The rest of the states lies in shells that aren't named, such as most elements' outer s, or in no orbital, as between the atoms. Most metals' empty p shells aren't projected on, so their neighbours' counts and shares take in part of that weight.", "These states are calculated without spin–orbit coupling, which would split Ir 5d and Pt 5d.", "The remaining notes are on the crystal's structure and ground state.", "The magnetic orders were compared without spin–orbit coupling, which is strong on Ir, and can change which is lowest.", "r²SCAN can give a metal moments that are too large, or that the real one lacks, and can choose the wrong order."], "structure": {"cell": {"a": 3.615, "c": 10.853}, "sites": [["Ni", "1a", 0, 0, 0], ["Ni", "2e", 0, 0.5, 0.5], ["Ni", "2g", 0, 0, 0.3299], ["Ni", "4i", 0, 0.5, 0.1637], ["Ir", "1c", 0.5, 0.5, 0], ["Pt", "2h", 0.5, 0.5, 0.334]], "relaxed_in": "r²SCAN", "starting_structure": "a calculated one from the Alexandria database"}, "values": {"filled_shells": {"Ni 3d": {"electrons_per_atom": 8.7, "centre_eV": -2.32, "lower_mark_eV": -4.6, "upper_mark_eV": -0.7}, "Ir 5d": {"electrons_per_atom": 8.1, "centre_eV": -3.47, "lower_mark_eV": -5.7, "upper_mark_eV": -0.7}, "Pt 5d": {"electrons_per_atom": 9.1, "centre_eV": -3.93, "lower_mark_eV": -5.9, "upper_mark_eV": -1.1}}, "states_at_the_fermi_level_per_eV_per_atom": 1.2, "mean_states_per_eV_per_atom_in_ranges_from_the_fermi_level": {"−1.5 to 0 eV": 1.6, "−0.3 to 0 eV": 1.02, "0 to 0.3 eV": 1.29, "0 to 1.5 eV": 0.7}, "shares_at_the_fermi_level_percent": {"Ni 3d": 79, "Ir 5d": 7, "Pt 5d": 7, "the rest": 8}, "states_at_the_fermi_level_per_eV_per_atom_of_its_element": {"Ni 3d": 1.27, "Ir 5d": 0.95, "Pt 5d": 0.47}}, "ground_state": {"method": "r²SCAN", "program": "our DFT code", "energy_above_hull_meV_per_atom": 12, "magnetic_order": "ferromagnetic"}, "notes_on_the_results": {"notes": ["Within 1.5 eV of the Fermi level the density of states, per eV and atom and averaged over about 0.1 eV, is highest (2.45) at −1.45 eV. Within 1.5 eV of the Fermi level it is lowest (0.24) at the upper end of that range."]}, "run_times": {"this_property": ["Our DFT code, r²SCAN single point with density of states (12 atoms, 400 k-points, 1,944-point k-mesh for the density of states, spin-polarised): 68 s on 16 vCPUs (Intel Xeon)."]}}